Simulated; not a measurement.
{"formula": "La2MgPt2Al3", "space_group": "Cm", "property": "relaxed structure and formation energy", "method": {"name": "r²SCAN", "program": "dft", "known_error": "On alloys and other crystals with few anions or none in our tests, it missed measured formation enthalpies by 0.05 eV per atom and volumes by 1.5% on average. Its competing phases and elements may have used any of our builds. Put on one zero, their energies agreed within 0.13 meV per atom in nine of ten, but about one magnetic run in fifty ended in another state."}, "notes": ["A learned potential took the relaxation's first steps, and DFT finished it. No distortion of lower symmetry was looked for, except any that an order of spins or orbitals brings, so the crystal may be unstable against one.", "The values with spin–orbit coupling rest on a further run, with no atom moved. All the others leave it out.", "The hull is built from a list of measured and predicted phases of these elements, in the same method. Most of those were relaxed by a learned potential and then loosely by DFT, which in a few left the potential's cell as it was.", "In our tests the cohesive energies of 22 transition metals missed by 0.4 eV per atom on average, and a compound carries its elements' errors in proportion.", "The states at the Fermi level are averaged over about 0.1 eV.", "A label such as La1 counts that element's sites, in the structure's order.", "The formation energy is relative to double hcp La, hcp Mg, fcc Pt and fcc Al.", "Our list of phases has no other structure of this formula, so none was compared."], "values": {"formation_energy_eV_per_atom": -0.926, "energy_above_hull_meV_per_atom": 26, "cohesive_energy_eV_per_atom": 4.89, "band_gap_eV": 0.0, "states_at_fermi_level_per_eV_per_atom": 0.79, "unenhanced_sommerfeld_coefficient_mJ_per_K2_per_mol_of_atoms": 1.86, "density_g_per_cm3": 7.36, "volume_Å3_per_atom": 21.8, "magnetic_order": "none", "formation_energy_with_spin_orbit_eV_per_atom": -0.924, "band_gap_with_spin_orbit_eV": 0.0, "states_at_fermi_level_with_spin_orbit_per_eV_per_atom": 0.74, "dimensions_of_bonding": 3, "is_polar": true, "nearest_neighbours_Å": {"Pt–Al": 2.53, "Mg–Pt": 2.67, "La–Pt": 3.02}, "neighbours": {"La1": "3 Pt (1 at 3.02 and 2 at 3.32 Å), 8 Al at 3.29 to 3.60 Å, 2 Mg at 3.35 Å and 2 La at 3.79 and 3.98 Å", "La2": "3 Pt (1 at 3.14 and 2 at 3.23 Å), 7 Al at 3.33 to 3.61 Å, 3 Mg (1 at 3.42 and 2 at 3.56 Å) and 2 La at 3.79 and 3.98 Å", "Mg": "3 Pt (1 at 2.67 and 2 at 2.71 Å), 3 Al (1 at 2.86 and 2 at 3.00 Å) and 5 La (2 at 3.35, 1 at 3.42 and 2 at 3.56 Å)", "Pt1": "5 Al (1 at 2.53, 2 at 2.57 and 2 at 2.64 Å), 1 Mg at 2.67 Å and 3 La (1 at 3.02 and 2 at 3.32 Å)", "Pt2": "4 Al (1 at 2.53, 2 at 2.60 and 1 at 2.64 Å), 2 Mg at 2.71 Å and 3 La (1 at 3.14 and 2 at 3.23 Å)", "Al1": "3 Pt (1 at 2.53 and 2 at 2.60 Å), 1 Mg at 2.86 Å, 2 Al at 2.94 Å and 5 La (2 at 3.29, 1 at 3.33 and 2 at 3.61 Å)", "Al2": "3 Pt at 2.64 Å, 1 Al at 2.77 Å, 2 Mg at 3.00 Å and 5 La (2 at 3.34, 1 at 3.42 and 2 at 3.60 Å)", "Al3": "3 Pt (1 at 2.53 and 2 at 2.57 Å), 3 Al (1 at 2.77 and 2 at 2.94 Å) and 5 La (1 at 3.33, 2 at 3.36 and 2 at 3.52 Å)"}, "lowest_mixture_of_other_formulas": [{"formula": "LaPtAl2", "space_group": "Cmcm", "share_of_atoms": 0.75, "formation_energy_eV_per_atom": -1.019, "structure_is_by_analogy": true}, {"formula": "LaMg2Pt", "space_group": "Cmcm", "share_of_atoms": 0.25, "formation_energy_eV_per_atom": -0.753, "structure_is_by_analogy": true}], "energy_above_that_mixture_meV_per_atom": 26}, "structure": {"cell": {"a": 11.113, "b": 4.284, "c": 7.328, "beta": 89.78}, "sites": [["La", "2a", 0, 0, 0], ["La", "2a", 0.1158, 0, 0.5126], ["Mg", "2a", 0.3957, 0, 0.3154], ["Pt", "2a", 0.2719, 0, 0.0044], ["Pt", "2a", 0.8337, 0, 0.5207], ["Al", "2a", 0.3869, 0, 0.7058], ["Al", "2a", 0.7226, 0, 0.2027], ["Al", "2a", 0.7237, 0, 0.8241]], "relaxed_in": "r²SCAN", "before_relaxation": {"source": "a calculated one from the Open Quantum Materials Database", "space_group": "Cm", "cell": {"a": 10.775, "b": 4.34, "c": 7.401, "beta": 90.11}, "sites": [["La", "2a", 0, 0, 0], ["La", "2a", 0.1239, 0, 0.5114], ["Mg", "2a", 0.4062, 0, 0.3136], ["Pt", "2a", 0.2762, 0, 0.0015], ["Pt", "2a", 0.8393, 0, 0.5199], ["Al", "2a", 0.4007, 0, 0.7046], ["Al", "2a", 0.7205, 0, 0.203], ["Al", "2a", 0.7199, 0, 0.821]]}}, "notes_on_the_results": {"notes": ["No lower state came from starting with parallel or opposed spins."]}, "run_times": {"relaxation_and_ground_state": ["The learned potential PET-MAD, first guess at the structure, which DFT may not use (8 atoms): 20 s on 4 vCPUs (AMD EPYC).", "r²SCAN single point, 9 runs (8 atoms): from 10 s (240 k-points, light settings) to 48 s (200 k-points, spin-polarised, light settings) on 4 vCPUs (AMD EPYC), summing to 3.8 min.", "r²SCAN single point, 5 runs: from 14 s (8 atoms, 540 k-points) to 46 s (16 atoms, 120 k-points, spin-polarised, light settings) on 16 vCPUs (AMD EPYC), summing to 2.1 min.", "r²SCAN relaxation (8 atoms, 225 k-points, 5 steps): 13 s on 16 vCPUs (AMD EPYC).", "r²SCAN single point with band energies (8 atoms, 288 k-points, bands at 353 k-points): 21 s on 16 vCPUs (AMD EPYC).", "r²SCAN single point with density of states (8 atoms, 108 k-points, 864-point k-mesh for the density of states): 11 s on 16 vCPUs (AMD EPYC).", "r²SCAN+SOC single point with density of states (8 atoms, 108 k-points, 864-point k-mesh for the density of states): 32 s on 16 vCPUs (AMD EPYC).", "Together these used 71 vCPU-minutes."]}}